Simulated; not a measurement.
{"formula": "Fe3Al2Si4", "space_group": "Cmcm", "property": "relaxed structure and ground state", "method": {"name": "r²SCAN+D4", "program": "dft", "in_general": "The crystal is relaxed with density functional theory in a plane-wave PAW code, using r²SCAN+D4, with spin. That is r²SCAN, a meta-GGA functional, with the D4 correction for dispersion forces. DFT starts from a learned potential's guess (PET-MAD or PET-OMat) where that lies near the starting structure, and from the starting structure too where the guess goes far. A few collinear magnetic orders are tried wherever a moment survives, and the relaxation keeps the starting symmetry unless such an order lowers it. All this is at 0 K, for perfectly ordered crystals, without zero-point energy, spin–orbit coupling or a Hubbard U. D4 adds an attraction between pairs of atoms, whose strength goes by their elements, their numbers of neighbours and their estimated charges, and a term for triples. For many elements the pairs' strength can change abruptly with the number of neighbours, which put steps of up to 40 meV per atom in the energies of their measured crystals as we scaled the cells. Such steps turned up with Be, Na, Mg, K, Ca, Cr, Mn, Fe, Co, Ni, Rb, Sr, Tc, Ru, Pd, In, Sn, Cs, Ba, Eu, Re, Os, Tl and Pb, though seldom with some of them. Smaller ones, of up to about 7 meV per atom, also turned up with some of the other elements, most often Mo and W.", "caveats": ["r²SCAN puts the magnetic metals Cr, Fe and Co too low in energy beside many of their compounds, so one that has been made can seem unstable, most of all where that element is among its competing phases. In our tests, the formation energies of CoSb, Co₂P, Zr₂Co, HfCo₂, FeGe, FeSi and Cr₃Si lay about 0.1 to 0.2 eV per atom above measured ones, but those of Pt's alloys with Cr or Fe (CrPt₃, FePt, FePt₃ and Fe₃Pt) lay about as far below."]}, "notes": ["r²SCAN puts the magnetic metals Cr, Fe and Co too low in energy beside many of their compounds, so one that has been made can seem unstable, most of all where that element is among its competing phases. In our tests, the formation energies of CoSb, Co₂P, Zr₂Co, HfCo₂, FeGe, FeSi and Cr₃Si lay about 0.1 to 0.2 eV per atom above measured ones, but those of Pt's alloys with Cr or Fe (CrPt₃, FePt, FePt₃ and Fe₃Pt) lay about as far below.", "The dispersion term of r²SCAN+D4 can change abruptly with an atom's number of neighbours. As we scaled measured crystals' cells, this put steps of up to 39 meV per atom in the energies of some with Fe. We didn't check this crystal or its elements' references for such a step. One could make its cell and energy wrong."], "structure": {"cell": {"a": 3.617, "b": 12.079, "c": 9.944}, "sites": [["Fe", "4c", 0, 0.147, 0.25], ["Fe", "8f", 0, 0.3501, 0.1259], ["Al", "8f", 0, 0.4426, 0.6097], ["Si", "4c", 0, 0.7583, 0.25], ["Si", "4c", 0, 0.9539, 0.25], ["Si", "8f", 0, 0.1807, 0.0133]], "relaxed_in": "r²SCAN+D4", "starting_structure": "a measured one from the Crystallography Open Database", "before_relaxation": {"space_group": "Cmcm", "cell": {"a": 3.669, "b": 12.385, "c": 10.147}, "sites": [["Fe", "4c", 0, 0.1472, 0.25], ["Fe", "8f", 0, 0.351, 0.1254], ["Al", "8f", 0, 0.4425, 0.6086], ["Si", "4c", 0, 0.7604, 0.25], ["Si", "4c", 0, 0.9552, 0.25], ["Si", "8f", 0, 0.1809, 0.015]]}}, "values": {"volume_Å3_per_atom": 12.07, "density_g_per_cm3": 5.1, "formation_energy_eV_per_atom": -0.287, "band_gap_eV": 0.0, "magnetic_order": "none"}, "measured": ["Measured at 293 K: a = 3.669 Å, b = 12.385 Å and c = 10.147 Å (Yanson et al., Acta Crystallographica C, 1996; COD 2005762). The relaxed volume is 5.8% smaller. In the measured cell, the relaxed fractional coordinates put every atom within 0.03 Å of its measured place."], "notes_on_the_results": {"notes": ["Relaxed Fe₃Al₂Si₄: space group Cmcm, 18 atoms in the primitive cell, 12.07 Å³ per atom, 5.10 g/cm³", "Neighbours: Fe1 has 5 Si (2 at 2.25, 1 at 2.33 and 2 at 2.39 Å), 4 Al at 2.53 Å and 2 Fe at 2.75 Å. Fe2 has 7 Si at 2.31 to 2.52 Å, 2 Fe at 2.47 and 2.75 Å and 2 Al at 2.51 and 2.60 Å. Al has 4 Fe (1 at 2.51, 2 at 2.53 and 1 at 2.60 Å), 5 Si (2 at 2.53, 2 at 2.60 and 1 at 2.80 Å) and 2 Al at 2.59 and 2.79 Å. Si1 has 6 Fe (2 at 2.25 and 4 at 2.45 Å), 3 Si (1 at 2.36 and 2 at 2.72 Å) and 2 Al at 2.80 Å. Si2 has 5 Fe (1 at 2.33 and 4 at 2.52 Å), 1 Si at 2.36 Å and 4 Al at 2.60 Å. Si3 has 4 Fe (2 at 2.31, 1 at 2.33 and 1 at 2.39 Å), 3 Si (2 at 2.48 and 1 at 2.72 Å) and 2 Al at 2.53 Å.", "Formation energy: −0.287 eV per atom, from ferromagnetic bcc Fe (space group Im-3m), fcc Al (space group Fm-3m) and Si (space group Fd-3m).", "Magnetism: no moments. No lower state came from starting with parallel or opposed spins.", "Band gap (r²SCAN+D4): none, so it is a metal. Its electrons could fill whole bands, but these overlap the next by at least 1.64 eV. The density of states at the Fermi level, averaged over about 0.1 eV, is 0.16 per eV per atom."]}, "run_times": {"this_calculation": ["r²SCAN+D4 single point, 3 runs (18 atoms): from 13 s (180 k-points, light settings) to 20 s (81 k-points, spin-polarised) on 4 vCPUs (AMD EPYC), summing to 52 s.", "r²SCAN+D4 single point, 14 runs: from 5 s (18 atoms, 180 k-points, spin-polarised, light settings) to 43 s (36 atoms, 96 k-points, spin-polarised, light settings) on 16 vCPUs, summing to 3.2 min.", "r²SCAN+D4 relaxation, 3 runs (18 atoms, 180 k-points): from 15 s (6 steps) to 54 s (spin-polarised, 8 steps) on 16 vCPUs (Intel Xeon), summing to 2.0 min.", "r²SCAN+D4 single point, 3 runs (18 atoms, 162 k-points, spin-polarised, light settings): 30 s to 3.1 min each on 16 vCPUs, summing to 6.0 min.", "r²SCAN+D4 single point with band energies (18 atoms, 192 k-points, bands at 187 k-points): 21 s on 16 vCPUs (Intel Xeon).", "Together these used 3.2 vCPU-hours."]}}